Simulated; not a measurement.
{"formula": "Mg2V2O7", "space_group": "P-1", "property": "point defect", "of": {"defect": "V vacancy", "site": ["V", "2i", 0.4621, 0.1524, 0.3598]}, "method": {"name": "r²SCAN supercell at one k-point, searched from several starting structures in PBEsol, corrected for its size, and set against HSE06's band edges, with the energies of the states that are stable or nearly so from a larger supercell of 176 atoms", "program": "VASP 6.6.1, with our DFT code for the band edges and the permittivity, our DFT code for the search for higher spins, and pydefect 0.10.1 for the correction", "known_error": "This sort of defect wasn't checked systematically, but donors' levels deeper than 0.1 eV were 0.4 eV from measured ones on average, and anion vacancies' 0.6 eV; formation energies were 0.5 eV off for Schottky and Frenkel pairs, nearly all in halides, and a like calculation of neutral oxygen vacancies was 0.8 eV off; those tests had no larger supercell."}, "notes": ["O₂ is taken as no richer than at 1000 K and 1 bar, and all else is at 0 K.", "The remaining notes are on the crystal's structure and ground state.", "A real form can lie above another if it is made at high pressure or temperature. DFT can also misrank two forms, as r²SCAN puts rutile above anatase, and hcp Co above bcc.", "In our tests on thirteen oxides of pentavalent V, the gap in r²SCAN was from 13% narrower than the measured one to 30% wider, and more often wider."], "caution": "Some of these results are doubtful; see the notes after them.", "structure": {"cell": {"a": 4.93, "b": 5.407, "c": 10.593, "alpha": 101.01, "beta": 102.38, "gamma": 98.56}, "sites": [["Mg", "2i", 0.012, 0.2896, 0.084], ["Mg", "2i", 0.0738, 0.2869, 0.5832], ["V", "2i", 0.3575, 0.2905, 0.8634], ["V", "2i", 0.4621, 0.1524, 0.3598], ["O", "2i", 0.1325, 0.4599, 0.7863], ["O", "2i", 0.1925, 0.0784, 0.933], ["O", "2i", 0.2095, 0.0543, 0.4379], ["O", "2i", 0.2642, 0.6147, 0.5402], ["O", "2i", 0.2929, 0.5813, 0.0449], ["O", "2i", 0.317, 0.2636, 0.2345], ["O", "2i", 0.3981, 0.1193, 0.7096]], "relaxed_in": "r²SCAN", "starting_structure": "a measured one from the Crystallography Open Database"}, "values": {"host_band_gap_eV": 4.32, "stable_charges": null, "transition_levels": [{"charges": "+1/0", "above_valence_band_eV": null, "below_conduction_band_eV": null}, {"charges": "0/-1", "above_valence_band_eV": 2.31, "below_conduction_band_eV": 2.01}, {"charges": "-1/-2", "above_valence_band_eV": null, "below_conduction_band_eV": null}, {"charges": "-2/-3", "above_valence_band_eV": null, "below_conduction_band_eV": null}, {"charges": "-3/-5", "above_valence_band_eV": null, "below_conduction_band_eV": null}], "formation_energy_with_fermi_level_at_valence_band_top_eV": {"+1": null, "0": 5.34, "-1": 7.66, "-2": 10.69, "-3": null, "-4": null, "-5": null}, "formation_energy_with_fermi_level_in_mid_gap_eV": 5.34, "growth_for_these_energies": {"favours_the_defect": "most", "chemical_potentials_from_elements_at_0_K_eV": {"V": -6.11}, "in_equilibrium_with": ["O₂ gas at 1000 K and 1 bar", "solid Mg₃V₂O₈ from the Materials Project"]}, "opposite_growth": {"chemical_potentials_from_elements_at_0_K_eV": {"V": -3.98}, "in_equilibrium_with": ["solid Mg₃V₂O₈ from the Materials Project", "solid V₉O₁₇"], "adds_to_formation_energy_eV": 2.13}, "unpaired_electrons": {"+1": 0, "0": 1, "-1": 2, "-2": 1, "-3": null, "-5": 0}}, "ground_state": {"method": "r²SCAN", "program": "our DFT code", "energy_above_hull_meV_per_atom": 9, "magnetic_order": "none"}, "notes_on_the_results": {"notes": ["Charges from +1 to −5 were calculated, in a supercell of 88 atoms whose images lie 10.5 Å apart. There, at one mean-value k-point, away from Γ, VASP relaxed 129 defect structures with PBEsol, and then, with r²SCAN, the best at each charge that the defect held. A relaxation stops, often at its first step in the second functional, once it is predicted to gain under 4 meV more in the first or 8 meV in the second, and that gain is counted. One that runs out of steps may have up to 50 meV left. The size correction (after Kumagai and Oba) uses a static permittivity of 7.6 to 18.7 by axis. Each of two sites of V had its own search through the charges. The numbers here are for the site V2, on which the defect costs least in r²SCAN, to within 0.1 eV, in mid-gap.", "Aligned by the mean electrostatic potential, HSE06's valence-band top lies 0.70 eV below r²SCAN's, and its conduction-band bottom 0.55 eV above r²SCAN's, whose gap is 3.07 eV with the supercell's settings. Unless it is said below, a deep level stays put while those edges move, so its depth changes by that edge's shift.", "With r²SCAN, VASP also relaxed the states that are stable or nearly so in a larger supercell, of 176 atoms whose images lie 13.2 Å apart, and corrected them likewise. That changed their energies by −0.11 eV at +1, −0.08 eV at 0, −0.28 eV at −1, −0.18 eV at −2, −0.27 eV at −4 and −0.47 eV at −5. The results include those changes, while the structures, the relaxation that follows a capture and the energy of any state that wasn't run there are the first cell's. A still larger cell might move (0/−1) and (−1/−2) by up to as much again, either way.", "Not every state passed its checks in the larger supercell: at a charge of −3, a filled level lies too near an empty one there to be sure that it holds its electrons. So that cell gives no settled energy at a charge of −3. Any figure for that charge is only rough, and takes its change from the nearest states that passed, as −0.22 eV at −3.", "The structure changes from the first supercell to the larger, by about 0.3 Å at a charge of −1, 0.5 Å at a charge of −2, 0.5 Å at a charge of −4 and 0.5 Å at a charge of −5. So the energy at such a charge is that of the new form, while any structure that is described for it is the first cell's, which a larger crystal may not have.", "At so high a charge as −4 and −5, a cell of twice the volume isn't known to be more accurate than the first, so what rests on its change there is less sure.", "At a charge of −5, one O atom nearby moves 1.1 Å away from the site, and then has 1 V at 1.74 Å and 1 Mg at 1.97 Å, while 2 other O atoms move 0.8 Å away from the site. At a charge of −2, with one unpaired electron and 95% of the atoms' spin on two O, one O atom nearby moves 1.3 Å, and then has 1 O at 1.35 Å, while one other O atom moves 0.8 Å away from the site. At a charge of −1, with two unpaired electrons and 92% of the atoms' spin on two O, one O atom nearby moves 1.4 Å towards the site, and then has 1 O at 1.22 Å, while one other O atom moves 0.7 Å away from the site. At a charge of 0, with one unpaired electron and 94% of the atoms' spin on three O, one O atom nearby moves 1.7 Å, into the empty site, and then has 2 O at 1.35 Å. At a charge of +1, one O atom nearby moves 1.6 Å, into the empty site, and then has 2 O at 1.29 Å.", "At a charge of −3 it or the atoms near it can rearrange, but the best such structure that was found didn't come out stable: one O atom nearby moves 1.5 Å, and then has 1 O at 1.45 Å, while one other O atom moves 0.8 Å away from the site.", "Where a closed shell's last filled and first empty orbitals lay close in energy and were at least partly localised, our DFT code relaxed it in r²SCAN both without spin and as a triplet, in the first supercell. For the charge of +1, where they lay 0.59 eV apart, the triplet lies 0.25 eV higher than the closed shell. For the charge of −3, where they lay 0.27 eV apart, the triplet lies 0.26 eV higher than the closed shell once the spread carriers have moved with the band edges (0.28 eV lower before). So the spin at −3 is unsure in r²SCAN. The spins' order may differ in the larger supercell, where they weren't compared. No state with opposed spins and no net moment was sought.", "For the charge of −3 the higher spin is passed over only for how its spread carriers are counted. With the true, wider gap the defect might hold them otherwise than in r²SCAN, and that spin might then be the lower. So the energy at a charge of −3 turns on that, and isn't settled.", "No figures are given for its capture of a hole at a charge of −1, since one of its two states has another structure in the larger supercell, but the atoms' relaxation between them was calculated only in the smaller one.", "At a charge of −3 or above, the vacancy's holes can bond the anions around it in many ways. So further starting structures brought those anions together, or moved one towards the empty site. The most promising new structures, if any, were also relaxed in r²SCAN, and count where it finds them clearly lower. A still lower one isn't ruled out. At a charge of −5 the correction for the cell's size is 3.9 eV. It takes the charge as a point, and hasn't been tested here at so high a charge, so what rests on that state is less sure than usual.", "On V1 the levels aren't settled, since at a charge of +3 the whole cell rearranged. Started from the same rearrangement, the perfect supercell gains nothing that matters in PBEsol, so the rearrangement is the defect's own, and reaches too far for this cell. Another site is within 0.1 eV of the cheapest somewhere in the gap, and its donor, acceptor and deepest levels may differ from the reported site's by over 0.25 eV, so the real crystal may have both sites' levels. So a lower state on another site may have been missed.", "This method gives each carrier all of its band edge's move from r²SCAN to HSE06, or none of it, though a carrier may really take a part. Carriers that several atoms near the defect share, or that spread widely only in the larger supercell, are given none, which may leave the calculated state too low at a charge of +1. So the energy at a charge of +1 turns on that, and isn't settled. That leaves the list of stable charges and the level (+1/0) unsettled.", "The closed shell at a charge of −3 came out unstable beside a stable open one, from whose structure it wasn't started. So a lower form or spin of it may have been missed, and its energy and levels aren't settled. With the Fermi level at the conduction-band bottom, Mg on V's site and a distant vacancy of Mg together seem to cost less, so there this vacancy may turn into such a pair.", "The size correction reaches 3.9 eV in the first supercell, so the energy at a charge of −4 and −5 is less sure. By this method, the last electron at a charge of −3 and −5 is bound hardly more deeply, if at all, than one that traps itself in the perfect crystal, which gains 0.83 eV with its self-interaction avoided. So it may belong or pass to the host, and those charges may not be stable. Each charge's spin was chosen at a k-point that splits degenerate levels, and in PBEsol unless another came close there or a triplet was run as above, so a higher one may be the true one. Only the nearest neighbours are listed, so longer bonds may be left out. An element's sites are numbered in the order in which the structure lists them. In such a compound of V, HSE06's gap may be too wide as well as too narrow, and the levels' depths err with it. The edges' error also passes into the formation energies of charged states, and of those with a shallow or localised carrier.", "Separate calculations, on this crystal or similar ones, suggest that, at a charge of −4, the vacancy may have a lower structure than this search found, in which an atom of another element has left its own site for the empty one. So the values that this is estimated to change most aren't given, and others may be off by some tenths of an eV. The other values and notes are for the structures that were found, which may persist behind a barrier that wasn't calculated.", "At one or more charges, the potentials at the distant atoms, on which the correction for the supercell's size is aligned, disagree among themselves. So that correction is unusually uncertain there, and the values that it's likeliest to spoil aren't given.", "The remaining notes are on the crystal's structure and ground state.", "The crystal lies 9 meV per atom above another structure of this formula, a measured one (COD 9009746) in space group P2_1/c."]}, "run_times": {"this_property": ["Our DFT code, r²SCAN single point (22 atoms, 40 k-points): 23 s on 4 vCPUs (Intel Xeon).", "Our DFT code, HSE06 single point with band energies (22 atoms, 24 k-points, bands at 5 k-points): 97 s on 16 vCPUs (AMD EPYC).", "Our DFT code, r²SCAN single point with band energies (22 atoms, 84 k-points, bands at 4 k-points): 7 s on 16 vCPUs (AMD EPYC).", "Our DFT code, r²SCAN DFPT Γ-point phonons, permittivity and Born charges with their ground state (22 atoms, 40 k-points, further k-points of its own for the field's response): 5 s on one H100 GPU.", "pydefect, finite-size charge corrections, 157 runs: 2 to 4 s each on 4 vCPUs, summing to 6.3 min.", "Our DFT code, r²SCAN relaxation of a supercell's atoms, to compare its spins, 4 runs (87 atoms, 1 k-point): from 3.6 min (4 steps) to 20 min (spin-polarised, 9 steps) on 4 vCPUs (Intel Xeon), summing to 46 min.", "Its runs, timed or not, include those on the perfect crystal, and any on an element, but not those behind its hull of competing phases."]}}